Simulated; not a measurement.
{"formula": "Mg4PdAg3", "space_group": "P4/mmm", "property": "orbital make-up of the electronic states", "method": {"name": "r²SCAN, with Löwdin's projections of the states", "program": "our DFT code", "known_error": "In our tests on 61 crystals, our DFT code and VASP agreed within 0.05 eV on a centre and 1 point on a share nine times in ten, but another choice of orbitals often changes a share by 10 to 60% of itself, and typically moves a centre by 0.1 eV, or by 0.3 for an early metal's d and 0.7 for a metal's p."}, "notes": ["Our DFT code projects the states on free atoms' orbitals, made orthogonal by Löwdin's method, and our own script averages over energy, so counts and shares are approximate.", "A shell's centre is the mean energy of the middle 80% of its filled states, over all its element's atoms, and its marks are the means around their 10% and 90% points. Its count includes its share of the bonds, so a formally empty shell has one too.", "Energies are from the Fermi level, and states are counted down to −12 eV. A shell may have gaps between its marks, so its centre is a mean and needn't be a level. Weight in a distant band can pull a mark far out, and the centre too.", "Densities of states are of both spins, and are converged to about 5%, except beside narrow peaks and in dips. Those at the Fermi level are averaged over about 0.1 eV, so beside a steep edge they take in its tail."], "caution": "Some of these results are doubtful; see the notes after them.", "structure": {"cell": {"a": 3.255, "c": 13.183}, "sites": [["Mg", "2g", 0, 0, 0.114], ["Mg", "2g", 0, 0, 0.3713], ["Pd", "1c", 0.5, 0.5, 0], ["Ag", "1d", 0.5, 0.5, 0.5], ["Ag", "2h", 0.5, 0.5, 0.2424]], "relaxed_in": "r²SCAN", "starting_structure": "a calculated one from the Alexandria database"}, "values": {"filled_shells": {"Pd 4d": {"electrons_per_atom": 9.7, "centre_eV": -3.11, "lower_mark_eV": -4.2, "upper_mark_eV": -2.1}, "Ag 4d": {"electrons_per_atom": 9.9, "centre_eV": -5.38, "lower_mark_eV": -6.0, "upper_mark_eV": -4.6}}, "states_at_the_fermi_level_per_eV_per_atom": 0.28, "mean_states_per_eV_per_atom_in_ranges_from_the_fermi_level": {"−1.5 to 0 eV": 0.31, "−0.3 to 0 eV": 0.3, "0 to 0.3 eV": 0.28, "0 to 1.5 eV": 0.26}, "shares_at_the_fermi_level_percent": {"Pd 4d": 7, "Ag 4d": 3, "the rest": 90}, "states_at_the_fermi_level_per_eV_per_atom_of_its_element": {"Pd 4d": 0.15, "Ag 4d": 0.025}}, "ground_state": {"method": "r²SCAN", "program": "our DFT code", "energy_above_hull_meV_per_atom": 1, "magnetic_order": "none"}, "notes_on_the_results": {"notes": ["Within 1.5 eV of the Fermi level the density of states, per eV and atom and averaged over about 0.1 eV, is highest (0.33) at −0.55 eV. Within 1.5 eV of the Fermi level it is lowest (0.23) at +1.10 eV.", "The rest of the states lies in shells that aren't named, such as most elements' outer s, or in no orbital, as between the atoms. At the Fermi level it is so large that the named shells are a poor description. Most metals' empty p shells aren't projected on, so their neighbours' counts and shares take in part of that weight."]}, "run_times": {"this_property": ["Our DFT code, r²SCAN single point with density of states (8 atoms, 363 k-points, 2,000-point k-mesh for the density of states): 15 s on 16 vCPUs (AMD EPYC)."]}}